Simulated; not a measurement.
{"formula": "CeMnGe", "space_group": "P4/nmm", "property": "Raman spectrum", "method": {"name": "harmonic modes at Γ, from force constants by displacements in r²SCAN", "program": "The DFT code, with our own scripts for the modes and their symmetries", "known_error": "In our tests on 8 metals, half of 23 measured Raman lines were met within 2.1%, but three were 13 to 15% off."}, "notes": ["Only a few kinds of bond are examined in naming a mode's motion, so it may also stretch others.", "The lines' areas aren't calculated.", "The magnetic order has less symmetry than the atoms, and the modes are averaged over its domains, so any splitting that it causes is left out.", "Scattering by magnons is left out.", "The k-points can move a metal's low modes far: in our tests a denser mesh raised one by half in one metal, and made a large imaginary one real in another.", "The remaining notes are on the crystal's structure and ground state.", "r²SCAN leaves the 4f electron of trivalent Ce at the Fermi level, which can make an insulator a metal. A partly filled 4f shell has several states in r²SCAN, and a calculation can end in one that is up to 0.1 eV per atom above the lowest.", "r²SCAN can give a metal moments that are too large, or that the real one lacks, and can choose the wrong order.", "r²SCAN's large moments on Mn made several metals' volumes over 5% too large in our tests."], "caution": "Some of these results are doubtful; see the notes after them.", "structure": {"origin_choice": 2, "cell": {"a": 4.205, "c": 7.432}, "sites": [["Ce", "2c", 0.25, 0.25, 0.3401], ["Mn", "2a", 0.75, 0.25, 0], ["Ge", "2c", 0.25, 0.25, 0.7895]], "relaxed_in": "r²SCAN", "starting_structure": "a calculated one from the Materials Project"}, "values": {"lines_allowed_by_symmetry": 6, "strongest_line_cm-1": null, "strongest_line_percent_of_area": null, "strongest_line_efficiency_1e-9_per_cm_per_sr": null, "total_efficiency_1e-9_per_cm_per_sr": null, "lines": [{"frequency_cm-1": 90, "symmetry": "Eg", "kinetic_energy_and_motion": "Ce 68%, Ge 27%"}, {"frequency_cm-1": 103, "symmetry": "A1g", "kinetic_energy_and_motion": "Ce 99%"}, {"frequency_cm-1": 135, "symmetry": "Eg", "kinetic_energy_and_motion": "Mn 44%, Ge 30%, Ce 27%"}, {"frequency_cm-1": 156, "symmetry": "A1g", "kinetic_energy_and_motion": "Ge 99%"}, {"frequency_cm-1": 190, "symmetry": "B1g", "kinetic_energy_and_motion": "Mn 100%; stretches Mn–Ge"}, {"frequency_cm-1": 210, "symmetry": "Eg", "kinetic_energy_and_motion": "Mn 52%, Ge 43%; stretches Mn–Ge"}], "optical_modes_by_where_symmetry_allows_them": {"Raman": "2A1g + B1g + 3Eg", "infrared": "2A2u + 2Eu"}}, "ground_state": {"method": "r²SCAN", "program": "dft", "energy_above_hull_meV_per_atom": 0, "magnetic_order": "antiferromagnetic"}, "notes_on_the_results": {"notes": ["In r²SCAN the crystal has no gap, so any laser would be in resonance.", "Its harmonic spectrum, by frozen waves, isn't settled, since shifts of the atoms by about 0.003 Å changed the energy or the moments by more than harmonic forces allow. So its stability isn't known, and the same may have spoilt the numbers here.", "The remaining notes are on the crystal's structure and ground state.", "In its magnetic order, a distortion strains the crystal by up to 0.7% and shifts atoms by up to 0.03 Å, which is averaged out in the structure that is given."]}, "run_times": {"this_property": ["r²SCAN finite-difference Γ-point phonons with their ground state (12 atoms, 360 k-points, spin-polarised): 44 min on 16 vCPUs (Intel Xeon)."]}}